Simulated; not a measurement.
{"what": "Decomposition of Al(N(CH3)2)(C2H5)2 in the gas", "formula": "AlC6H16N", "about": "The first step by which one uncharged molecule falls into two, in the gas, which competes with atomic layer deposition. Routes of several steps, chains of radicals, reactions between molecules and those on surfaces weren't searched, and any of them can be far faster. The molecule is a precursor, a co-reactant or a possible by-product of a cycle that deposits a conductor, and may never have been made. Formulas show which atoms are joined, and no multiple bonds.", "method": {"program": "The DFT code, in Gaussian basis sets, with all electrons and scalar relativity (X2C), but for the values that are marked as in plane waves.", "search": "The learned potential OrbMol-v2 searched each species' shapes, conformers and spins. It also ranked the breaking of every bond outside a ring, and the usual eliminations, in which an atom or group moves through a ring of up to six to another that then leaves. It sought the saddles of up to six with low products. DFT followed the loss of each ligand from a metal, and what the potential found likeliest of the rest. Retro-ene steps, those that break two bonds of a ring, and most within one alkyl group weren't searched.", "structures": "The lowest few forms of each low spin, and the saddles, were relaxed in PBE0-D3(BJ), which also gave the harmonic vibrations. That used x2c-TZVPPall on C and H, and the energies' basis on other atoms.", "energies": "Single points on those structures, each with a search for lower electronic states, in x2c-TZVPPall (quadruple zeta from K on) with added diffuse functions, and with no counterpoise correction. Open shells are unrestricted, and so is a singlet where that lowers it. Each species has the spin that is lowest in ωB97M-V, which is the main method, and a saddle has the molecule's. ωB97M(2) is a double hybrid, which can fail badly for a partly filled d shell.", "CCSD(T)": "On restricted Hartree–Fock orbitals, in x2c-TZVPPall, plus MP2's change on going to x2c-QZVPPall with added diffuse functions. Hf to Hg instead have cc-pwCVTZ-PP and cc-pwCVQZ-PP, with core potentials. The valence is correlated, with any shells just under it. It isn't extrapolated to a complete basis.", "plane_waves": "Four functionals that are used on metals' surfaces are shown for comparison, and enter no rate. They are PAW single points on the same structures and spins, with 10 Å or more between periodic images, and cutoffs centred on 510 or 570 eV. RPBE has no dispersion, and optB88-vdW is close kin to rev-vdW-DF2, so their agreement shows little.", "thermal_terms": "An ideal gas of rigid rotors with unscaled harmonic vibrations, in one conformer. The entropy of modes under about 100 cm⁻¹ is damped by Grimme's formula. All the methods share these terms, and the spin–orbit shift.", "charges_and_bond_orders": "Intrinsic charges come from the DFT code's own form of intrinsic atomic orbitals, and bond orders are Wiberg–Mayer indices in similar orbitals.", "rates": "A channel with a saddle has transition-state theory's rate, with no tunnelling. One without is a rough ceiling, as no path was calculated: the equilibrium constant, times the rate at which its products would rejoin at every collision of hard spheres 5 Å across. That ceiling and kT/h cap every channel. A barrier to rejoining, a change of spin or the need to line up can make the real rate lower by powers of ten. Each is then slowed to 100 Pa of N2 by Lindemann and Hinshelwood's formula, with strong collisions and harmonic states. They're forward rates alone, and an error of 10 kJ/mol changes one 8-fold at 300 °C. The shared entropies' error can be tenfold too, and isn't in the spread."}, "check_against_measurements": "A check on 9 measured activation energies (of β-hydride elimination from alkyls of B, Al and Ga, and of the decay of SiH4, Si2H6 and GeH4) missed its marks, as only 5 gave a saddle in PBE0. With ωB97M-V added for such saddles, 9 of the same cases give one, and ωB97M-V is off by a mean of 10 kJ/mol (6.3%), and most on Si2H6, whose saddle lies under its products. Its changes between like molecules are 83% off, and too few are clear for a verdict. On 36 measured main-group bond enthalpies (nearly all to H, halogens or alkyls, and none of them to Ga or In), ωB97M-V is off by a mean of 10 kJ/mol (3.1%), and passes the marks that were set beforehand. Against 5 measured rates of silanes' and aluminium alkyls' eliminations at high pressure, the rates were off by a mean factor of 18.1 in ωB97M-V, 19.8 in PBE0-D3(BJ) and 86.0 in r²SCAN-D4. As free-energy barriers, in ωB97M-V, 8 differences between them of over 0.2 eV (0.68 on average) were 29% off, and 100% had the right sign. So ωB97M-V missed our pass mark (tenfold, with differences under 50% off and 85% right in sign). No transition metal's rate was checked, nor the slowing at low pressure.", "searched": {"starts_of_the_molecule": 36, "channels_ranked_by_the_learned_potential": 16, "saddles_sought": 6, "saddles_that_it_found": 5}, "channels": [{"reaction": "Al(N(CH3)2)(C2H5)2 → AlH(N(CH3)2)(C2H5) + C2H4", "how": "H moves from C to Al through a ring of 4 atoms, and the bond between that Al and C breaks", "products_less_the_molecule": {"enthalpy_at_298_K_kJ_per_mol": {"ωB97M-V": 117.4, "PBE0-D3(BJ)": 130.7, "r²SCAN-D4": 122.8, "ωB97M(2)": 116.5, "CCSD(T)": 112.0}, "agreement": "They agree on its sign, and span 19 kJ/mol, or 16% of ωB97M-V's.", "the_same_in_plane_waves": {"rev-vdW-DF2": 108.7, "r²SCAN+rVV10": 124.2, "optB88-vdW": 107.1, "RPBE": 90.6}, "PBE0-D3(BJ)_entropy_at_298_K_and_1_bar_J_per_mol_K": 147}, "saddle": {"notes": "It's the lowest of 32 tries with the learned potential, refined in PBE0-D3(BJ). Only the potential's own saddle, which lies close by, was followed downhill to both sides.", "over_the_molecule": {"enthalpy_at_298_K_kJ_per_mol": {"ωB97M-V": 160.0, "PBE0-D3(BJ)": 152.5, "r²SCAN-D4": 142.1, "ωB97M(2)": 166.1, "CCSD(T)": 164.6}, "agreement": "They agree on its sign, and span 24 kJ/mol, or 15% of ωB97M-V's.", "the_same_in_plane_waves": {"rev-vdW-DF2": 137.4, "r²SCAN+rVV10": 141.4, "optB88-vdW": 137.7, "RPBE": 144.5}, "PBE0-D3(BJ)_entropy_at_298_K_and_1_bar_J_per_mol_K": -9}, "in_PBE0-D3(BJ)": {"imaginary_wavenumber_cm⁻¹": 683, "breaking": [{"bond": "C–H", "length_Å": 1.704, "PBE0_order": 0.29}, {"bond": "Al–C", "length_Å": 2.143, "PBE0_order": 0.42}], "forming": [{"bond": "Al–H", "length_Å": 1.674, "PBE0_order": 0.53}], "atoms_Å": "Al 0.000 0.000 0.000; C -0.011 -0.004 -2.143; H -0.853 -0.602 -2.465; H -0.008 1.044 -2.411; C 1.194 -0.632 -1.829; H 2.127 -0.084 -1.871; H 1.444 -0.833 -0.155; H 1.296 -1.706 -1.926; C -1.433 -1.220 0.572; H -2.397 -0.726 0.411; H -1.345 -1.341 1.657; C -1.421 -2.585 -0.109; H -1.538 -2.500 -1.194; H -2.229 -3.232 0.244; H -0.482 -3.115 0.070; C 1.574 2.092 1.197; H 2.266 1.258 1.326; H 2.076 2.843 0.565; H 1.429 2.558 2.184; N 0.332 1.644 0.631; C -0.616 2.715 0.475; H -0.252 3.504 -0.202; H -1.562 2.348 0.066; H -0.847 3.201 1.435"}}, "forward_rate_at_300_°C": {"log10_per_s_in_100_Pa_of_N2": {"ωB97M-V": -2.0, "PBE0-D3(BJ)": -1.3, "r²SCAN-D4": -0.3, "ωB97M(2)": -2.5, "CCSD(T)": -2.4}, "in_ωB97M-V": {"at_high_pressure": {"log10_per_s": -2.0, "Arrhenius_energy_kJ_per_mol": 165, "log10_of_the_prefactor_per_s": 13.1}, "log10_of_the_share_of_10_Pa_of_this_reactant_that_this_step_alone_would_split_at_equilibrium": 0.0}}}, {"reaction": "Al(N(CH3)2)(C2H5)2 → AlH(C2H5)2 + CH3NCH2", "how": "H moves from C to Al through a ring of 4 atoms, and the bond between that Al and N breaks", "products_less_the_molecule": {"enthalpy_at_298_K_kJ_per_mol": {"ωB97M-V": 186.0, "PBE0-D3(BJ)": 194.4, "r²SCAN-D4": 190.9, "ωB97M(2)": 185.8, "CCSD(T)": 184.3}, "agreement": "They agree on its sign, and span 10 kJ/mol, or 5% of ωB97M-V's.", "the_same_in_plane_waves": {"rev-vdW-DF2": 175.6, "r²SCAN+rVV10": 193.0, "optB88-vdW": 176.1, "RPBE": 142.8}, "PBE0-D3(BJ)_entropy_at_298_K_and_1_bar_J_per_mol_K": 171}, "saddle": {"notes": "It's the lowest of 32 tries with the learned potential, refined in PBE0-D3(BJ). Only the potential's own saddle, which lies close by, was followed downhill to both sides. In ωB97M-V's enthalpy it lies below the separate products.", "over_the_molecule": {"enthalpy_at_298_K_kJ_per_mol": {"ωB97M-V": 159.1, "PBE0-D3(BJ)": 153.6, "r²SCAN-D4": 141.5, "ωB97M(2)": 162.3, "CCSD(T)": 160.7}, "agreement": "They agree on its sign, and span 21 kJ/mol, or 13% of ωB97M-V's.", "the_same_in_plane_waves": {"rev-vdW-DF2": 136.1, "r²SCAN+rVV10": 140.8, "optB88-vdW": 135.8, "RPBE": 139.1}, "PBE0-D3(BJ)_entropy_at_298_K_and_1_bar_J_per_mol_K": -11}, "in_PBE0-D3(BJ)": {"imaginary_wavenumber_cm⁻¹": 405, "breaking": [{"bond": "C–H", "length_Å": 1.891, "PBE0_order": 0.21}, {"bond": "Al–N", "length_Å": 2.019, "PBE0_order": 0.43}], "forming": [{"bond": "Al–H", "length_Å": 1.696, "PBE0_order": 0.57}], "atoms_Å": "Al 0.000 0.000 0.000; C 1.436 -1.254 -0.479; H 1.468 -2.029 0.296; H 1.146 -1.779 -1.397; C 2.825 -0.644 -0.652; H 2.840 0.100 -1.454; H 3.160 -0.145 0.262; H 3.585 -1.391 -0.902; C -1.848 -0.522 0.452; H -2.459 0.371 0.619; H -1.835 -1.060 1.408; C -2.489 -1.399 -0.624; H -2.561 -0.873 -1.579; H -3.500 -1.717 -0.354; H -1.907 -2.307 -0.805; C 0.874 2.063 0.491; H -0.039 1.362 -1.010; H 0.430 3.055 0.389; H 1.776 1.877 -0.083; N 0.575 1.253 1.474; C -0.444 1.705 2.407; H -1.162 2.395 1.949; H -0.991 0.853 2.806; H 0.038 2.215 3.245"}}, "forward_rate_at_300_°C": {"log10_per_s_in_100_Pa_of_N2": {"ωB97M-V": -2.0, "PBE0-D3(BJ)": -1.5, "r²SCAN-D4": -0.4, "ωB97M(2)": -2.3, "CCSD(T)": -2.1}, "in_ωB97M-V": {"at_high_pressure": {"log10_per_s": -2.0, "Arrhenius_energy_kJ_per_mol": 164, "log10_of_the_prefactor_per_s": 13.0}, "log10_of_the_share_of_10_Pa_of_this_reactant_that_this_step_alone_would_split_at_equilibrium": -1.9}}}, {"reaction": "Al(N(CH3)2)(C2H5)2 → Al(N(CH3)2)(C2H5) + C2H5", "how": "a ligand leaves the metal", "products_less_the_molecule": {"enthalpy_at_298_K_kJ_per_mol": {"ωB97M-V": 332.5, "PBE0-D3(BJ)": 303.9, "r²SCAN-D4": 289.5, "ωB97M(2)": 326.5, "CCSD(T)": 321.0}, "agreement": "They agree on its sign, and span 43 kJ/mol, or 13% of ωB97M-V's.", "the_same_in_plane_waves": {"rev-vdW-DF2": 298.7, "r²SCAN+rVV10": 290.3, "optB88-vdW": 299.0, "RPBE": 268.1}, "PBE0-D3(BJ)_entropy_at_298_K_and_1_bar_J_per_mol_K": 182}, "ceiling_on_the_forward_rate_at_300_°C": {"log10_per_s_in_100_Pa_of_N2": {"ωB97M-V": -10.7, "PBE0-D3(BJ)": -8.1, "r²SCAN-D4": -6.8, "ωB97M(2)": -10.2, "CCSD(T)": -9.7}, "in_ωB97M-V": {"at_high_pressure": {"log10_per_s": -10.7, "Arrhenius_energy_kJ_per_mol": 333, "log10_of_the_prefactor_per_s": 19.6}, "log10_of_the_share_of_10_Pa_of_this_reactant_that_this_step_alone_would_split_at_equilibrium": -8.3}}}, {"reaction": "Al(N(CH3)2)(C2H5)2 → Al(N(CH3)2)(C2H5)(CH2) + CH3", "how": "a covalent bond breaks", "products_less_the_molecule": {"enthalpy_at_298_K_kJ_per_mol": {"ωB97M-V": 343.7, "PBE0-D3(BJ)": 336.0, "r²SCAN-D4": 306.9, "ωB97M(2)": 347.0, "CCSD(T)": 336.6}, "agreement": "They agree on its sign, and span 40 kJ/mol, or 12% of ωB97M-V's.", "the_same_in_plane_waves": {"rev-vdW-DF2": 336.4, "r²SCAN+rVV10": 308.3, "optB88-vdW": 327.9, "RPBE": 304.1}, "PBE0-D3(BJ)_entropy_at_298_K_and_1_bar_J_per_mol_K": 162}, "ceiling_on_the_forward_rate_at_300_°C": {"log10_per_s_in_100_Pa_of_N2": {"ωB97M-V": -12.5, "PBE0-D3(BJ)": -11.8, "r²SCAN-D4": -9.2, "ωB97M(2)": -12.8, "CCSD(T)": -11.9}, "in_ωB97M-V": {"at_high_pressure": {"log10_per_s": -12.5, "Arrhenius_energy_kJ_per_mol": 348, "log10_of_the_prefactor_per_s": 19.2}, "log10_of_the_share_of_10_Pa_of_this_reactant_that_this_step_alone_would_split_at_equilibrium": -9.3}}}, {"reaction": "Al(N(CH3)2)(C2H5)2 → Al(C2H5)2 + N(CH3)2", "how": "a ligand leaves the metal", "products_less_the_molecule": {"enthalpy_at_298_K_kJ_per_mol": {"ωB97M-V": 401.6, "PBE0-D3(BJ)": 371.6, "r²SCAN-D4": 364.4, "ωB97M(2)": 401.4, "CCSD(T)": 399.8}, "agreement": "They agree on its sign, and span 37 kJ/mol, or 9% of ωB97M-V's.", "the_same_in_plane_waves": {"rev-vdW-DF2": 370.2, "r²SCAN+rVV10": 366.1, "optB88-vdW": 371.9, "RPBE": 327.3}, "PBE0-D3(BJ)_entropy_at_298_K_and_1_bar_J_per_mol_K": 190}, "ceiling_on_the_forward_rate_at_300_°C": {"log10_per_s_in_100_Pa_of_N2": {"ωB97M-V": -16.8, "PBE0-D3(BJ)": -14.1, "r²SCAN-D4": -13.4, "ωB97M(2)": -16.8, "CCSD(T)": -16.6}, "in_ωB97M-V": {"at_high_pressure": {"log10_per_s": -16.8, "Arrhenius_energy_kJ_per_mol": 399, "log10_of_the_prefactor_per_s": 19.6}, "log10_of_the_share_of_10_Pa_of_this_reactant_that_this_step_alone_would_split_at_equilibrium": -11.3}}}, {"reaction": "Al(N(CH3)2)(C2H5)2 → Al(N(CH3)2) + CH3CH2CH2CH3", "how": "an elimination", "products_less_the_molecule": {"enthalpy_at_298_K_kJ_per_mol": {"ωB97M-V": 94.9, "PBE0-D3(BJ)": 98.5, "r²SCAN-D4": 111.8, "ωB97M(2)": 91.5, "CCSD(T)": 94.2}, "agreement": "They agree on its sign, and span 20 kJ/mol, or 21% of ωB97M-V's.", "the_same_in_plane_waves": {"rev-vdW-DF2": 83.1, "r²SCAN+rVV10": 112.3, "optB88-vdW": 89.3, "RPBE": 72.4}, "PBE0-D3(BJ)_entropy_at_298_K_and_1_bar_J_per_mol_K": 138}, "saddle": "In 48 tries the learned potential found no saddle that joins these, which doesn't show that there is none. It has no rate."}], "these_channels_together": {"conditions": "10 Pa of the vapour in 100 Pa of N2. In ωB97M-V at 300 °C the fastest is Al(N(CH3)2)(C2H5)2 → AlH(N(CH3)2)(C2H5) + C2H4, which has the rate of its saddle. It's for single molecules, with no oligomer counted.", "fastest_of_them_at_300_°C": {"ωB97M-V": "Al(N(CH3)2)(C2H5)2 → AlH(N(CH3)2)(C2H5) + C2H4", "PBE0-D3(BJ)": "Al(N(CH3)2)(C2H5)2 → AlH(N(CH3)2)(C2H5) + C2H4", "r²SCAN-D4": "Al(N(CH3)2)(C2H5)2 → AlH(N(CH3)2)(C2H5) + C2H4", "ωB97M(2)": "Al(N(CH3)2)(C2H5)2 → AlH(C2H5)2 + CH3NCH2", "CCSD(T)": "Al(N(CH3)2)(C2H5)2 → AlH(C2H5)2 + CH3NCH2"}, "log10_of_the_forward_rate_per_s": {"100 °C": {"ωB97M-V": -9.7, "PBE0-D3(BJ)": -8.7, "r²SCAN-D4": -7.3, "ωB97M(2)": -10.3, "CCSD(T)": -10.1}, "200 °C": {"ωB97M-V": -4.8, "PBE0-D3(BJ)": -4.1, "r²SCAN-D4": -2.9, "ωB97M(2)": -5.3, "CCSD(T)": -5.2}, "300 °C": {"ωB97M-V": -1.7, "PBE0-D3(BJ)": -1.1, "r²SCAN-D4": -0.1, "ωB97M(2)": -2.1, "CCSD(T)": -1.9}, "400 °C": {"ωB97M-V": 0.6, "PBE0-D3(BJ)": 1.1, "r²SCAN-D4": 1.9, "ωB97M(2)": 0.2, "CCSD(T)": 0.3}}, "spread_across_methods_in_powers_of_ten": {"100 °C": 3.0, "200 °C": 2.5, "300 °C": 2.0, "400 °C": 1.7}, "°C_at_which_the_forward_rate_reaches_0.01_per_s": {"ωB97M-V": 290, "PBE0-D3(BJ)": 265, "r²SCAN-D4": 225, "ωB97M(2)": 305, "CCSD(T)": 300}, "°C_at_which_Al(N(CH3)2)(C2H5)2 → AlH(N(CH3)2)(C2H5) + C2H4_alone_would_split_1%_of_10_Pa_of_its_reactant_at_equilibrium": {"ωB97M-V": 115, "PBE0-D3(BJ)": 160, "r²SCAN-D4": 135, "ωB97M(2)": 115, "CCSD(T)": 100}}, "species": [{"species": "Al(N(CH3)2)(C2H5)2", "spin_in_ωB97M-V": "singlet", "in_PBE0-D3(BJ)": {"ligands": [{"ligand": "C2H5", "count": 2, "distances_Å": {"Al–C": [1.966]}, "summed_bond_order": 0.81, "intrinsic_charge_e": -0.37}, {"ligand": "N(CH3)2", "count": 1, "distances_Å": {"Al–N": [1.782]}, "summed_bond_order": 0.93, "intrinsic_charge_e": -0.37}], "centre's_charge_e": {"intrinsic": 1.11, "Bader": 2.31}, "dipole_moment_D": 0.25, "highest_filled_level_eV": -6.14, "orbital_gap_eV": 5.81, "zero_point_energy_kJ_per_mol": 555.7, "entropy_at_298_K_J_per_mol_K": 465, "atoms_Å": "Al 0.000 0.000 0.000; C 1.234 -0.674 -1.374; H 0.733 -1.459 -1.950; H 1.447 0.125 -2.093; C 2.552 -1.216 -0.808; H 3.096 -0.452 -0.246; H 2.385 -2.052 -0.123; H 3.223 -1.577 -1.592; C -1.585 -0.976 0.633; H -2.465 -0.331 0.524; H -1.488 -1.130 1.715; C -1.831 -2.316 -0.062; H -1.982 -2.191 -1.137; H -2.714 -2.832 0.328; H -0.984 -2.996 0.057; C 1.502 2.392 0.397; H 2.079 1.931 -0.407; H 1.187 3.387 0.053; H 2.181 2.547 1.248; N 0.375 1.569 0.757; C -0.410 2.159 1.812; H -0.808 3.142 1.523; H -1.258 1.521 2.070; H 0.183 2.309 2.725"}}, {"species": "Al(N(CH3)2)(C2H5)", "spin_in_ωB97M-V": "doublet", "in_PBE0-D3(BJ)": {"ligands": [{"ligand": "C2H5", "count": 1, "distances_Å": {"Al–C": [1.987]}, "summed_bond_order": 0.86, "intrinsic_charge_e": -0.34}, {"ligand": "N(CH3)2", "count": 1, "distances_Å": {"Al–N": [1.788]}, "summed_bond_order": 0.97, "intrinsic_charge_e": -0.36}], "centre's_charge_e": {"intrinsic": 0.7, "Bader": 1.52}, "atoms_Å": "Al 0.000 0.000 0.000; C 1.035 0.299 -1.670; H 2.053 -0.059 -1.467; H 1.121 1.387 -1.785; C 0.490 -0.333 -2.946; H 1.122 -0.117 -3.811; H -0.513 0.032 -3.179; H 0.418 -1.419 -2.859; C 1.848 1.542 1.539; H 2.308 1.615 0.552; H 1.647 2.563 1.891; H 2.590 1.105 2.222; N 0.641 0.751 1.491; C 0.015 0.642 2.785; H 0.680 0.167 3.520; H -0.260 1.628 3.186; H -0.896 0.042 2.724"}}, {"species": "C2H5", "spin_in_ωB97M-V": "doublet", "in_PBE0-D3(BJ)": {"bond_lengths_Å": {"C–H": [1.08, 1.09, 1.1], "C–C": [1.48]}, "atoms_Å": "C 0.000 0.000 0.000; H -0.534 0.409 0.847; H -0.582 -0.301 -0.861; C 1.445 -0.302 0.085; H 1.968 0.394 0.744; H 1.925 -0.270 -0.895; H 1.629 -1.309 0.488"}}, {"species": "Al(C2H5)2", "spin_in_ωB97M-V": "doublet", "in_PBE0-D3(BJ)": {"ligands": [{"ligand": "C2H5", "count": 2, "distances_Å": {"Al–C": [1.984]}, "summed_bond_order": 0.85, "intrinsic_charge_e": -0.35}], "centre's_charge_e": {"intrinsic": 0.71, "Bader": 1.47}, "atoms_Å": "Al 0.000 0.000 0.000; C -1.220 0.244 1.545; H -0.840 -0.403 2.347; H -2.203 -0.171 1.297; C -1.346 1.685 2.040; H -0.376 2.104 2.318; H -1.764 2.341 1.272; H -1.996 1.764 2.917; C 1.224 1.495 -0.439; H 1.787 1.693 0.484; H 0.583 2.378 -0.569; C 2.173 1.340 -1.622; H 2.839 0.484 -1.492; H 2.802 2.222 -1.766; H 1.628 1.175 -2.554"}}, {"species": "N(CH3)2", "spin_in_ωB97M-V": "doublet", "in_PBE0-D3(BJ)": {"bond_lengths_Å": {"C–H": [1.09, 1.1], "C–N": [1.43]}, "atoms_Å": "C 0.000 0.000 0.000; H 0.303 0.885 -0.580; H 0.842 -0.690 0.051; H -0.813 -0.475 -0.570; N -0.434 0.366 1.310; C -1.540 1.269 1.267; H -2.394 0.826 0.733; H -1.858 1.538 2.274; H -1.280 2.189 0.720"}}, {"species": "Al(N(CH3)2)(C2H5)(CH2)", "spin_in_ωB97M-V": "doublet", "in_PBE0-D3(BJ)": {"ligands": [{"ligand": "CH2", "count": 1, "distances_Å": {"Al–C": [1.926]}, "summed_bond_order": 0.94, "intrinsic_charge_e": -0.35}, {"ligand": "C2H5", "count": 1, "distances_Å": {"Al–C": [1.962]}, "summed_bond_order": 0.82, "intrinsic_charge_e": -0.37}, {"ligand": "N(CH3)2", "count": 1, "distances_Å": {"Al–N": [1.781]}, "summed_bond_order": 0.92, "intrinsic_charge_e": -0.36}], "centre's_charge_e": {"intrinsic": 1.08, "Bader": 2.33}, "atoms_Å": "Al 0.000 0.000 0.000; C 0.625 -0.305 -1.796; H 1.272 0.359 -2.365; H 0.361 -1.190 -2.373; C -1.164 -1.265 0.945; H -2.078 -0.739 1.247; H -0.682 -1.548 1.888; C -1.525 -2.519 0.148; H -2.045 -2.271 -0.781; H -2.174 -3.196 0.710; H -0.635 -3.087 -0.134; C 1.352 2.508 0.250; H 1.647 2.239 -0.766; H 0.846 3.482 0.203; H 2.271 2.650 0.837; N 0.505 1.495 0.825; C 0.102 1.828 2.168; H -0.457 2.774 2.202; H -0.539 1.049 2.587; H 0.968 1.942 2.836"}}, {"species": "CH3", "spin_in_ωB97M-V": "doublet", "in_PBE0-D3(BJ)": {"bond_lengths_Å": {"C–H": [1.08]}, "atoms_Å": "C 0.000 0.000 0.000; H 0.208 0.568 0.894; H -0.318 -1.029 0.076; H 0.110 0.460 -0.970"}}, {"species": "AlH(C2H5)2", "spin_in_ωB97M-V": "singlet", "in_PBE0-D3(BJ)": {"ligands": [{"ligand": "C2H5", "count": 2, "distances_Å": {"Al–C": [1.962]}, "summed_bond_order": 0.83, "intrinsic_charge_e": -0.37}, {"ligand": "H", "count": 1, "distances_Å": {"Al–H": [1.596]}, "summed_bond_order": 0.91, "intrinsic_charge_e": -0.24}], "centre's_charge_e": {"intrinsic": 0.98, "Bader": 2.25}, "atoms_Å": "Al 0.000 0.000 0.000; C 1.180 1.562 0.128; H 1.445 1.683 1.187; H 0.586 2.456 -0.100; C 2.443 1.531 -0.732; H 2.205 1.461 -1.796; H 3.071 0.668 -0.496; H 3.060 2.424 -0.599; C 0.483 -1.543 -1.112; H 0.727 -1.170 -2.115; H 1.440 -1.930 -0.735; C -0.543 -2.670 -1.199; H -0.199 -3.500 -1.823; H -1.489 -2.321 -1.620; H -0.775 -3.081 -0.214; H -1.364 -0.014 0.828"}}, {"species": "CH3NCH2", "spin_in_ωB97M-V": "singlet", "in_PBE0-D3(BJ)": {"bond_lengths_Å": {"C–H": [1.09, 1.1], "C–N": [1.26, 1.44]}, "atoms_Å": "C 0.000 0.000 0.000; H 0.490 0.944 -0.275; H -1.029 0.052 0.350; N 0.572 -1.117 -0.072; C 1.933 -1.149 -0.540; H 2.561 -1.608 0.227; H 1.991 -1.792 -1.421; H 2.336 -0.158 -0.790"}}, {"species": "AlH(N(CH3)2)(C2H5)", "spin_in_ωB97M-V": "singlet", "in_PBE0-D3(BJ)": {"ligands": [{"ligand": "C2H5", "count": 1, "distances_Å": {"Al–C": [1.961]}, "summed_bond_order": 0.83, "intrinsic_charge_e": -0.36}, {"ligand": "N(CH3)2", "count": 1, "distances_Å": {"Al–N": [1.776]}, "summed_bond_order": 0.96, "intrinsic_charge_e": -0.36}, {"ligand": "H", "count": 1, "distances_Å": {"Al–H": [1.589]}, "summed_bond_order": 0.91, "intrinsic_charge_e": -0.23}], "centre's_charge_e": {"intrinsic": 0.96, "Bader": 2.29}, "atoms_Å": "Al 0.000 0.000 0.000; C -1.283 -0.307 -1.451; H -1.580 -1.363 -1.432; H -2.203 0.244 -1.224; C -0.776 0.068 -2.843; H -0.517 1.128 -2.907; H 0.124 -0.490 -3.110; H -1.519 -0.129 -3.621; C -1.784 -0.779 2.075; H -2.427 -0.918 1.203; H -1.725 -1.741 2.603; H -2.286 -0.071 2.749; N -0.479 -0.307 1.682; C 0.393 -0.112 2.813; H 0.546 -1.045 3.373; H -0.016 0.625 3.518; H 1.372 0.246 2.487; H 1.485 0.520 -0.217"}}, {"species": "C2H4", "spin_in_ωB97M-V": "singlet", "in_PBE0-D3(BJ)": {"bond_lengths_Å": {"C–H": [1.08], "C–C": [1.32]}, "atoms_Å": "C 0.000 0.000 0.000; H 0.339 -0.491 0.905; H 0.673 0.726 -0.442; C -1.177 -0.274 -0.539; H -1.516 0.216 -1.444; H -1.849 -1.000 -0.097"}}, {"species": "Al(N(CH3)2)", "spin_in_ωB97M-V": "singlet", "in_PBE0-D3(BJ)": {"ligands": [{"ligand": "N(CH3)2", "count": 1, "distances_Å": {"Al–N": [1.804]}, "summed_bond_order": 0.97, "intrinsic_charge_e": -0.4}], "centre's_charge_e": {"intrinsic": 0.4, "Bader": 0.82}, "atoms_Å": "Al 0.000 0.000 0.000; C -0.266 -2.229 -1.780; H -0.390 -2.722 -0.809; H 0.579 -2.713 -2.288; H -1.168 -2.440 -2.371; N -0.053 -0.814 -1.609; C 0.113 -0.119 -2.860; H -0.770 -0.219 -3.506; H 0.274 0.951 -2.689; H 0.977 -0.494 -3.426"}}, {"species": "CH3CH2CH2CH3", "spin_in_ωB97M-V": "singlet", "in_PBE0-D3(BJ)": {"bond_lengths_Å": {"C–H": [1.09, 1.1], "C–C": [1.52]}, "atoms_Å": "C 0.000 0.000 0.000; H -0.063 -0.921 0.585; H -0.986 0.469 0.013; H 0.693 0.669 0.517; C 0.469 -0.283 -1.416; H -0.256 -0.929 -1.923; H 0.494 0.649 -1.991; C 1.840 -0.938 -1.469; H 2.565 -0.292 -0.962; H 1.814 -1.870 -0.895; C 2.308 -1.221 -2.885; H 1.616 -1.890 -3.402; H 3.294 -1.690 -2.898; H 2.372 -0.300 -3.470"}}], "relaxed_again_in_plane_waves": {"method": "From the same search, relaxed in rev-vdW-DF2 with the spin held, and with vibrations by finite differences. Its entropy is harmonic, at 1 bar, with softer modes raised to 50 cm⁻¹.", "species": [{"species": "Al(N(CH3)2)(C2H5)2", "in_rev-vdW-DF2": {"spin": "singlet", "entropy_at_298_K_J_per_mol_K": 477, "wavenumbers_cm⁻¹_(imaginary_as_negative)": "27 39 69 92 98 126 183 191 200 240 253 258 282 306 360 491 576 597 654 670 896 909 935 938 970 982 989 1053 1080 1129 1159 1181 1185 1217 1220 1262 1365 1368 1395 1400 1404 1422 1426 1434 1448 1449 1454 1460 1461 1472 2857 2863 2881 2891 2908 2917 2920 2925 2937 2950 2972 2977 2986 2989 3000 3001"}}]}, "run_times": ["search over shapes, conformers and spins, with the learned potential OrbMol-v2, 13 runs (4 to 24 atoms): 13 to 250 s each on 4 vCPUs (AMD EPYC, Intel Xeon).", "rev-vdW-DF2 relaxations and vibrations in plane waves, in the DFT code (24 atoms): 2,422 s on 8 vCPUs (AMD EPYC).", "single points in four functionals in plane waves, in the DFT code, in which at least one calculation stopped for want of memory, 5 runs (18 to 24 atoms): 64 to 122 s each on 8 vCPUs (AMD EPYC).", "single points in four functionals in plane waves, in the DFT code, 5 runs (18 to 24 atoms): 72 to 137 s each on 16 vCPUs (AMD EPYC).", "PBE0-D3(BJ) relaxations and vibrations, in the DFT code, 4 runs (17 to 24 atoms): 119 to 337 s each on 8 vCPUs (AMD EPYC).", "single points in four functionals, with PBE0's charges and bond orders, in the DFT code, 6 runs (17 to 24 atoms): 62 to 141 s each on 8 vCPUs (AMD EPYC).", "survey of the ways to fall apart, with the learned potential OrbMol-v2 (24 atoms): 76 s on 4 vCPUs (Intel Xeon).", "CCSD(T) in a triple-zeta basis, and MP2 in a quadruple-zeta one, in the DFT code, 4 runs (20 to 24 atoms): 231 to 878 s each on 32 vCPUs (AMD EPYC).", "CCSD(T) in a triple-zeta basis, and MP2 in a quadruple-zeta one, in the DFT code, 5 runs (14 to 18 atoms): 16 to 578 s each on 16 vCPUs (AMD EPYC).", "single points in four functionals in plane waves, in the DFT code, 11 runs (4 to 20 atoms): 59 to 308 s each on 8 vCPUs (AMD EPYC).", "PBE0-D3(BJ) relaxations and vibrations, in the DFT code, 9 runs (4 to 16 atoms): 8 to 181 s each on 4 vCPUs (AMD EPYC).", "single points in four functionals, with PBE0's charges and bond orders, in the DFT code, 9 runs (4 to 16 atoms): 8 to 95 s each on 4 vCPUs (AMD EPYC).", "CCSD(T) in a triple-zeta basis, and MP2 in a quadruple-zeta one, in the DFT code, 3 runs (4 to 7 atoms): 4 to 9 s each on 4 vCPUs (AMD EPYC).", "CCSD(T) in a triple-zeta basis, and MP2 in a quadruple-zeta one, in the DFT code, 3 runs (8 to 10 atoms): 12 to 25 s each on 8 vCPUs (AMD EPYC).", "CCSD(T) in a triple-zeta basis, and MP2 in a quadruple-zeta one, in the DFT code, in which at least one calculation stopped for want of memory (20 atoms): 88 s on 16 vCPUs (AMD EPYC).", "search for a saddle point, with the learned potential OrbMol-v2, 6 runs (24 atoms): 352 to 767 s each on 4 vCPUs (AMD EPYC, Intel Xeon).", "PBE0-D3(BJ) saddle search and vibrations, in the DFT code, 2 runs (24 atoms): 146 to 184 s each on 8 vCPUs (AMD EPYC)."]}